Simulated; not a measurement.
{"formula": "ScAl", "space_group": "Pm-3m", "property": "relaxed structure and ground state", "method": {"name": "optB88-vdW", "program": "VASP 6.6.1", "in_general": "The crystal is relaxed with density functional theory in VASP, a plane-wave PAW code, using optB88-vdW, a nonlocal van der Waals functional, with spin. DFT starts from a learned potential's guess (PET-MAD or PET-OMat) where that lies near the starting structure, and from the starting structure too where the guess goes far. A few collinear magnetic orders are tried wherever a moment survives, and the relaxation keeps the starting symmetry unless such an order lowers it. All this is at 0 K, for perfectly ordered crystals, without zero-point energy, spin–orbit coupling or a Hubbard U. VASP gives the energies, forces and stresses, and our own optimiser moves the atoms and the cell, with the stress corrected for the finite cutoff."}, "structure": {"cell": {"a": 3.369}, "sites": [["Sc", "1a", 0, 0, 0], ["Al", "1b", 0.5, 0.5, 0.5]], "relaxed_in": "optB88-vdW", "starting_structure": "a calculated one from the Materials Project", "before_relaxation": {"space_group": "Pm-3m", "cell": {"a": 3.37}, "sites": [["Sc", "1a", 0, 0, 0], ["Al", "1b", 0.5, 0.5, 0.5]]}}, "values": {"volume_Å3_per_atom": 19.12, "density_g_per_cm3": 3.12, "formation_energy_eV_per_atom": -0.482, "band_gap_eV": 0.0, "magnetic_order": "none"}, "notes_on_the_results": {"notes": ["Relaxed ScAl: space group Pm-3m, 2 atoms in the primitive cell, 19.12 Å³ per atom, 3.12 g/cm³", "Neighbours: Sc has 8 Al at 2.92 Å and 6 Sc at 3.37 Å. Al has 8 Sc at 2.92 Å [cube]. The shortest Al–Al distance is 3.37 Å.", "Formation energy: −0.482 eV per atom, from hcp Sc (space group P6_3/mmc) and fcc Al (space group Fm-3m).", "Magnetism: no moments. No lower state came from starting with parallel spins.", "Band gap (optB88-vdW): none, so it is a metal. The density of states at the Fermi level, averaged over about 0.1 eV, is 0.39 per eV per atom."]}, "run_times": {"this_calculation": ["VASP, optB88-vdW single point, 3 runs (2 atoms, light settings): from 10 s (11×11×11 k-mesh) to 22 s (11×11×11 k-mesh, spin-polarised) on 16 vCPUs, summing to 46 s.", "The learned potential PET-OMat, finite-difference Hessian to precondition DFT's relaxation, 2 runs (2 atoms): 8 to 11 s each on 4 vCPUs (AMD EPYC).", "VASP, optB88-vdW relaxation, 2 runs (2 atoms, 3 steps): 40 s (2,916 k-points) and 61 s (1,372 k-points) on 16 vCPUs (AMD EPYC).", "VASP, optB88-vdW single point with band energies (2 atoms, 1,024 k-points, bands at 118 k-points): 23 s on 16 vCPUs (AMD EPYC).", "Together these used 47 vCPU-minutes."]}}